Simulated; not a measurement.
{"formula": "Pt4Zn", "space_group": "I4/m", "property": "Bader charges", "method": {"name": "r²SCAN, with Bader's analysis of the density", "program": "our DFT code", "known_error": "In our tests on over 100 crystals, our DFT code's and VASP's mean charges of an element differed by 0.01 e in the median, and by about 0.3 e at most, in perchlorates, where our DFT code's match a calculation with all the electrons."}, "notes": ["A Bader charge is not an oxidation state: in a salt it's usually smaller, and in an alloy it also counts how the atoms share the space.", "Our own script averages the atoms' charges, and gives any maximum of the density on a bond between two like atoms of a non-metal or metalloid to those atoms.", "Electrons between the atoms, as in an electride, count as an atom's unless the density has a maximum there.", "The values leave out spin–orbit coupling."], "structure": {"cell": {"a": 6.163, "c": 3.939}, "sites": [["Pt", "8h", 0.1993, 0.3932, 0], ["Zn", "2a", 0, 0, 0]], "relaxed_in": "r²SCAN", "starting_structure": "a calculated one from the Alexandria database"}, "values": {"mean_charges_e": {"Pt": -0.19, "Zn": 0.77}, "mean_basin_volumes_Å3": {"Pt": 16.2, "Zn": 9.9}}, "ground_state": {"method": "r²SCAN", "program": "our DFT code", "energy_above_hull_meV_per_atom": 49, "magnetic_order": "none"}, "run_times": {"this_property": ["Our DFT code, r²SCAN single point with Bader charges (5 atoms, 1,215 k-points): 18 s on 4 vCPUs (AMD EPYC)."]}}